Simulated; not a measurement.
{"formula": "C12H12CdCl2N4", "space_group": "P-1", "property": "orbital make-up of the electronic states", "method": {"name": "r²SCAN+rVV10, with Löwdin's projections of the states", "program": "our DFT code", "known_error": "In our tests on 61 crystals, our DFT code and VASP agreed within 0.05 eV on a centre and 1 point on a share nine times in ten, but another choice of orbitals often changes a share by 10 to 60% of itself, and typically moves a centre by 0.1 eV, or by 0.3 for an early metal's d and 0.7 for a metal's p."}, "notes": ["Our DFT code projects the states on free atoms' orbitals, made orthogonal by Löwdin's method, and our own script averages over energy, so counts and shares are approximate.", "A shell's centre is the mean energy of the middle 80% of its filled states, over all its element's atoms, and its marks are the means around their 10% and 90% points. Its count includes its share of the bonds, so a formally empty shell has one too.", "In our tests against measurement (in arXiv:1505.05245 and arXiv:2007.11150), r²SCAN put the d states of Zn and Cd 1.6 to 3.2 eV too high.", "Energies are from the valence-band top, and states are counted down to −12 eV, or −17 for Cd 4d. A shell may have gaps between its marks, so its centre is a mean and needn't be a level. Weight in a distant band can pull a mark far out, and the centre too.", "The shares of the highest filled and the lowest empty state are means over any states that are degenerate with them. Those within 0.3 eV can differ, since a flatter band nearby can outweigh that state.", "The rest of the states lies in shells that aren't named, such as most elements' outer s, or in no orbital, as between the atoms. Most metals' empty p shells aren't projected on, so their neighbours' counts and shares take in part of that weight.", "The remaining notes are on the crystal's structure and ground state.", "In a crystal of molecules, the gap in r²SCAN+rVV10 was typically 35 to 45% narrower than by G₀W₀ in our tests."], "caution": "Some of these results are doubtful; see the notes after them.", "structure": {"cell": {"a": 7.78, "b": 9.858, "c": 9.965, "alpha": 92.88, "beta": 115.2, "gamma": 106.98}, "sites": [["Cd", "2i", 0.2279, 0.1644, 0.0191], ["C", "2i", 0.2081, 0.259, 0.5785], ["C", "2i", 0.2195, 0.4452, 0.7728], ["C", "2i", 0.2252, 0.3026, 0.7211], ["C", "2i", 0.2391, 0.4827, 0.926], ["C", "2i", 0.2404, 0.1284, 0.5807], ["C", "2i", 0.2574, 0.0349, 0.4693], ["C", "2i", 0.2567, 0.622, 0.1165], ["C", "2i", 0.2684, 0.4878, 0.1527], ["C", "2i", 0.2645, 0.7295, 0.2172], ["C", "2i", 0.292, 0.458, 0.2932], ["C", "2i", 0.2856, 0.6975, 0.3562], ["C", "2i", 0.3004, 0.5649, 0.3939], ["N", "2i", 0.239, 0.6144, 0.9726], ["N", "2i", 0.2563, 0.4033, 0.0313], ["N", "2i", 0.2601, 0.2023, 0.8048], ["N", "2i", 0.2679, 0.0977, 0.7168], ["H", "2i", 0.0789, 0.4571, 0.6909], ["H", "2i", 0.1168, 0.9437, 0.4027], ["H", "2i", 0.178, 0.3155, 0.486], ["H", "2i", 0.2941, 0.0967, 0.3916], ["H", "2i", 0.2323, 0.6945, 0.9124], ["H", "2i", 0.2571, 0.8331, 0.1889], ["H", "2i", 0.3007, 0.011, 0.7577], ["H", "2i", 0.3048, 0.3556, 0.3219], ["H", "2i", 0.2926, 0.7762, 0.4396], ["H", "2i", 0.3401, 0.5308, 0.7649], ["H", "2i", 0.3215, 0.5481, 0.5057], ["H", "2i", 0.3768, -0.0084, 0.5293], ["Cl", "2i", 0.0537, 0.8874, 0.8951], ["Cl", "2i", 0.4427, 0.8244, 0.7713]], "relaxed_in": "r²SCAN+rVV10", "starting_structure": "a measured one from the Crystallography Open Database"}, "values": {"filled_shells": {"Cd 4d": {"electrons_per_atom": 10.0, "centre_eV": -7.01, "lower_mark_eV": -7.4, "upper_mark_eV": -5.9}, "C 2p": {"electrons_per_atom": 2.8, "centre_eV": -4.74, "lower_mark_eV": -9.1, "upper_mark_eV": -0.7}, "N 2p": {"electrons_per_atom": 3.6, "centre_eV": -5.21, "lower_mark_eV": -10.1, "upper_mark_eV": -0.9}, "H 1s": {"electrons_per_atom": 0.6, "centre_eV": -5.65, "lower_mark_eV": -9.6, "upper_mark_eV": -3.0}, "Cl 3p": {"electrons_per_atom": 5.7, "centre_eV": -1.72, "lower_mark_eV": -3.3, "upper_mark_eV": -1.1}}, "shares_within_0.3_eV_of_the_valence_band_top_percent": {"C 2p": 78, "N 2p": 18, "H 1s": 2, "Cl 3p": 1, "the rest": 1}, "shares_within_0.3_eV_of_the_conduction_band_bottom_percent": {"C 2p": 80, "N 2p": 9, "H 1s": 4, "the rest": 6}, "shares_of_the_highest_filled_state_percent": {"C 2p": 85, "N 2p": 11, "H 1s": 3, "the rest": 1}, "shares_of_the_lowest_empty_state_percent": {"C 2p": 80, "N 2p": 8, "H 1s": 5, "the rest": 7}}, "ground_state": {"method": "r²SCAN+rVV10", "program": "our DFT code", "energy_above_hull_meV_per_atom": 172, "magnetic_order": "none"}, "notes_on_the_results": {"notes": ["What a shell has below the lowest energy that is counted, as in the 2s bands of N, O and F, is left out, so its count can be short. That limit may run through a band here, so the marks and centres of N 2p may depend on it.", "The remaining notes are on the crystal's structure and ground state.", "Its volume ends 6% smaller than in the measured structure from which it began. The calculation leaves out thermal and zero-point expansion."]}, "run_times": {"this_property": ["Our DFT code, r²SCAN+rVV10 single point with density of states (62 atoms, 36 k-points, 336-point k-mesh for the density of states): 2.2 min on 16 vCPUs (AMD EPYC)."]}}